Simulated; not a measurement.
{"series": "added I, on bare Rh(111)", "what_changes": "the coverage", "about": "These values are gathered from the members' own records, and the series may have further members that aren't given here. A pair of members is compared in the methods that have both. The methods disagree on it if two put it in opposite orders, each by more than any stated margin, and it's otherwise too close to tell if one is within that margin. Signs are counted likewise. A percentage is null where the mean size is within the margin. Agreement between methods doesn't show that they're right.", "quantities": [{"quantity": "the mean energy of 1/2 I₂(g) → I(surface), in eV", "methods_and_checks": ["r²SCAN+rVV10, on the lowest structures that a search on learned potentials and DFT's relaxations found. A mean or a change counts from the starting surface. RPBE and rev-vdW-DF2 are single points on the r²SCAN+rVV10 structures and lattice, and of those only rev-vdW-DF2 has dispersion. The cell keeps the untreated lattice, so a modified layer can be strained. Energies have no zero-point, thermal or spin–orbit terms, and none is a barrier. Against measurements, r²SCAN+rVV10 overbound atoms on metals by a mean 12% of their bonds (28% for halogens), where RPBE erred by 5%, and its shifts of levels were off by 38%. Both missed our marks."], "members": [{"member": "1.3 per nm², or 1/12 for each (1×1) cell of the unreconstructed face", "note": "The added atoms lie on the surface, and break none of its back bonds. Its own record lists a doubt.", "r²SCAN+rVV10": -2.52, "RPBE": -1.62, "rev-vdW-DF2": -2.26}, {"member": "4.0 per nm², or 1/4 for each (1×1) cell of the unreconstructed face", "note": "The added atoms lie on the surface, and break none of its back bonds. Its own record lists a doubt.", "r²SCAN+rVV10": -2.48, "RPBE": -1.54, "rev-vdW-DF2": -2.2}, {"member": "5.4 per nm², or 1/3 for each (1×1) cell of the unreconstructed face", "note": "The added atoms lie on the surface, and break none of its back bonds. Its own record lists a doubt.", "r²SCAN+rVV10": -2.45, "RPBE": -1.46, "rev-vdW-DF2": -2.16}, {"member": "8.0 per nm², or 1/2 for each (1×1) cell of the unreconstructed face", "note": "The added atoms lie on the surface, and break none of its back bonds. Of the added I, 6 pairs lie only 3.06 to 3.31 Å apart, against 2.67 in I₂(g). That is beyond our limit for a bond, and they may be partly bonded or only crowded. Its own record lists a doubt.", "r²SCAN+rVV10": -1.64, "RPBE": -0.72, "rev-vdW-DF2": -1.44}, {"member": "12.1 per nm², or 3/4 for each (1×1) cell of the unreconstructed face", "note": "Back bonds broken in the cell: 9. Added atoms that lie beneath a neighbour: 3. Atoms other than H, N, O, S and halogens that lie over 1.2 Å from the starting places that they best match: 1 Rh (up to 3.7 Å; 1 lifted by over 1.5 Å, and at most 3.6). Of the added I, 2 pairs lie only 3.28 Å apart, against 2.67 in I₂(g). That is beyond our limit for a bond, and they may be partly bonded or only crowded. Its own record lists a doubt.", "r²SCAN+rVV10": -1.28, "RPBE": -0.5, "rev-vdW-DF2": -1.12}], "agreement": {"margin": 0.03, "all methods": {"on_each_member's_sign": {"agree": 5, "disagree": 0}, "on_each_pair's_order": {"agree": 9, "disagree": 0, "too_close_to_tell": 1}}, "RPBE against r²SCAN+rVV10": {"on_each_member's_sign": {"agree": 5, "disagree": 0}, "on_each_pair's_order": {"agree": 9, "disagree": 0, "too_close_to_tell": 1}, "mean_difference": 0.906, "mean_absolute_difference_as_percent_of_the_mean_size": 43.7, "mean_absolute_difference_in_changes_between_members_as_percent_of_their_mean_size": 13.9}, "rev-vdW-DF2 against r²SCAN+rVV10": {"on_each_member's_sign": {"agree": 5, "disagree": 0}, "on_each_pair's_order": {"agree": 9, "disagree": 0, "too_close_to_tell": 1}, "mean_difference": 0.238, "mean_absolute_difference_as_percent_of_the_mean_size": 11.5, "mean_absolute_difference_in_changes_between_members_as_percent_of_their_mean_size": 10.2}}}, {"quantity": "the change of the work function, in eV", "methods_and_checks": [{"for": ["1.3 per nm², or 1/12 for each (1×1) cell of the unreconstructed face", "4.0 per nm², or 1/4 for each (1×1) cell of the unreconstructed face", "5.4 per nm², or 1/3 for each (1×1) cell of the unreconstructed face", "8.0 per nm², or 1/2 for each (1×1) cell of the unreconstructed face"], "about": "r²SCAN+rVV10, on the lowest structures that a search on learned potentials and DFT's relaxations found. A mean or a change counts from the starting surface. RPBE and rev-vdW-DF2 are single points on the r²SCAN+rVV10 structures and lattice, and of those only rev-vdW-DF2 has dispersion. The cell keeps the untreated lattice, so a modified layer can be strained. Energies have no zero-point, thermal or spin–orbit terms, and none is a barrier. Against measurements, r²SCAN+rVV10 overbound atoms on metals by a mean 12% of their bonds (28% for halogens), where RPBE erred by 5%, and its shifts of levels were off by 38%. Both missed our marks."}, {"for": ["12.1 per nm², or 3/4 for each (1×1) cell of the unreconstructed face"], "about": "r²SCAN+rVV10, on the lowest structures that a search on learned potentials and DFT's relaxations found. A mean or a change counts from the starting surface. RPBE and rev-vdW-DF2 are single points on the r²SCAN+rVV10 structures and lattice, and of those only rev-vdW-DF2 has dispersion. The cell keeps the untreated lattice, so a modified layer can be strained. Energies have no zero-point, thermal or spin–orbit terms, and none is a barrier. Against measurements, r²SCAN+rVV10 overbound atoms on metals by a mean 12% of their bonds (28% for halogens), where RPBE erred by 5%, and its shifts of levels were off by 38%. Both missed our marks. A rebuilt layer's shift of levels depends on the structure that its search ended in, which all the methods share. In 76 such layers a second search moved it by a mean 22% (0.24 eV) in r²SCAN+rVV10, and by up to 2 eV, with a change of sign. It moved 78 plain overlayers' shifts by a mean 4%, and seven of those by 0.05 to 0.5 eV."}], "members": [{"member": "1.3 per nm², or 1/12 for each (1×1) cell of the unreconstructed face", "note": "Its own record lists a doubt.", "r²SCAN+rVV10": -0.39, "RPBE": -0.4, "rev-vdW-DF2": -0.48}, {"member": "4.0 per nm², or 1/4 for each (1×1) cell of the unreconstructed face", "note": "Its own record lists a doubt.", "r²SCAN+rVV10": -0.84, "RPBE": -0.83, "rev-vdW-DF2": -1.0}, {"member": "5.4 per nm², or 1/3 for each (1×1) cell of the unreconstructed face", "note": "Its own record lists a doubt.", "r²SCAN+rVV10": -0.9, "RPBE": -0.91, "rev-vdW-DF2": -1.07}, {"member": "8.0 per nm², or 1/2 for each (1×1) cell of the unreconstructed face", "note": "Its own record lists a doubt.", "r²SCAN+rVV10": -0.82, "RPBE": -0.83, "rev-vdW-DF2": -0.98}, {"member": "12.1 per nm², or 3/4 for each (1×1) cell of the unreconstructed face", "note": "Its own record lists a doubt.", "r²SCAN+rVV10": 0.86, "RPBE": 0.78, "rev-vdW-DF2": 0.55}], "agreement": {"margin": 0.03, "all methods": {"on_each_member's_sign": {"agree": 5, "disagree": 0}, "on_each_pair's_order": {"agree": 9, "disagree": 0, "too_close_to_tell": 1}}, "RPBE against r²SCAN+rVV10": {"on_each_member's_sign": {"agree": 5, "disagree": 0}, "on_each_pair's_order": {"agree": 9, "disagree": 0, "too_close_to_tell": 1}, "mean_difference": -0.02, "mean_absolute_difference_as_percent_of_the_mean_size": 3.1, "mean_absolute_difference_in_changes_between_members_as_percent_of_their_mean_size": 4.5}, "rev-vdW-DF2 against r²SCAN+rVV10": {"on_each_member's_sign": {"agree": 5, "disagree": 0}, "on_each_pair's_order": {"agree": 9, "disagree": 0, "too_close_to_tell": 1}, "mean_difference": -0.178, "mean_absolute_difference_as_percent_of_the_mean_size": 23.4, "mean_absolute_difference_in_changes_between_members_as_percent_of_their_mean_size": 11.3}}}, {"quantity": "the energy to take off Rh(g), in eV", "methods_and_checks": ["r²SCAN+rVV10. Each value is one local removal from the lowest structure that a search found, with ligands from within 5 Å. What stays behind was only relaxed, so a value is an upper bound, and can jump by several eV between members with the atom that was within reach and how well its hole heals. All the methods share those structures, so their agreement doesn't make such a jump a trend in etching. None has been checked against a measurement. RPBE and rev-vdW-DF2 are single points on the r²SCAN+rVV10 structures and lattice, and of those only rev-vdW-DF2 has dispersion. The cell keeps the untreated lattice, so a modified layer can be strained. Energies have no zero-point, thermal or spin–orbit terms, and none is a barrier."], "members": [{"member": "1.3 per nm², or 1/12 for each (1×1) cell of the unreconstructed face", "note": "Bonds cut: 9 Rh–Rh and 1 Rh–I. Its own record lists a doubt.", "r²SCAN+rVV10": 6.98, "RPBE": 6.02, "rev-vdW-DF2": 7.21}, {"member": "4.0 per nm², or 1/4 for each (1×1) cell of the unreconstructed face", "note": "Bonds cut: 9 Rh–Rh and 1 Rh–I. Its own record lists a doubt.", "r²SCAN+rVV10": 6.96, "RPBE": 5.94, "rev-vdW-DF2": 7.16}, {"member": "5.4 per nm², or 1/3 for each (1×1) cell of the unreconstructed face", "note": "Bonds cut: 9 Rh–Rh and 1 Rh–I. Its own record lists a doubt.", "r²SCAN+rVV10": 6.87, "RPBE": 5.69, "rev-vdW-DF2": 7.09}], "agreement": {"margin": 0.03, "all methods": {"on_each_member's_sign": {"agree": 3, "disagree": 0}, "on_each_pair's_order": {"agree": 2, "disagree": 0, "too_close_to_tell": 1}}, "RPBE against r²SCAN+rVV10": {"on_each_member's_sign": {"agree": 3, "disagree": 0}, "on_each_pair's_order": {"agree": 2, "disagree": 0, "too_close_to_tell": 1}, "mean_difference": -1.05, "mean_absolute_difference_as_percent_of_the_mean_size": 15.2, "mean_absolute_difference_in_changes_between_members_as_percent_of_their_mean_size": 200.0}, "rev-vdW-DF2 against r²SCAN+rVV10": {"on_each_member's_sign": {"agree": 3, "disagree": 0}, "on_each_pair's_order": {"agree": 2, "disagree": 0, "too_close_to_tell": 1}, "mean_difference": 0.217, "mean_absolute_difference_as_percent_of_the_mean_size": 3.1, "mean_absolute_difference_in_changes_between_members_as_percent_of_their_mean_size": 27.3}}}, {"quantity": "the energy to take off RhI₃(g), in eV", "methods_and_checks": ["r²SCAN+rVV10. Each value is one local removal from the lowest structure that a search found, with ligands from within 5 Å. What stays behind was only relaxed, so a value is an upper bound, and can jump by several eV between members with the atom that was within reach and how well its hole heals. All the methods share those structures, so their agreement doesn't make such a jump a trend in etching. None has been checked against a measurement. RPBE and rev-vdW-DF2 are single points on the r²SCAN+rVV10 structures and lattice, and of those only rev-vdW-DF2 has dispersion. The cell keeps the untreated lattice, so a modified layer can be strained. Energies have no zero-point, thermal or spin–orbit terms, and none is a barrier."], "members": [{"member": "4.0 per nm², or 1/4 for each (1×1) cell of the unreconstructed face", "note": "Bonds cut: 9 Rh–Rh and 8 Rh–I. It had 1 of its 3 ligands, and took 2 from other atoms. Its own record lists a doubt.", "r²SCAN+rVV10": 9.82, "RPBE": 6.38, "rev-vdW-DF2": 8.97}, {"member": "5.4 per nm², or 1/3 for each (1×1) cell of the unreconstructed face", "note": "Bonds cut: 8 Rh–I and 9 Rh–Rh. It had 1 of its 3 ligands, and took 2 from other atoms. With the rest in its lowest known form it would be 9.45 eV in r²SCAN+rVV10, by a run with a doubt. Its own record lists a doubt.", "r²SCAN+rVV10": 9.64, "RPBE": 5.93, "rev-vdW-DF2": 8.73}, {"member": "8.0 per nm², or 1/2 for each (1×1) cell of the unreconstructed face", "note": "Bonds cut: 9 Rh–Rh and 4 Rh–I. It had 1 of its 3 ligands, and took 2 from other atoms. Its own record lists a doubt.", "r²SCAN+rVV10": 4.56, "RPBE": 1.27, "rev-vdW-DF2": 4.22}, {"member": "12.1 per nm², or 3/4 for each (1×1) cell of the unreconstructed face", "note": "Bonds cut: 3 Rh–I. It had 3 of its 3 ligands already. Its own record lists a doubt.", "r²SCAN+rVV10": 2.93, "RPBE": 0.94, "rev-vdW-DF2": 2.73}], "agreement": {"margin": 0.03, "all methods": {"on_each_member's_sign": {"agree": 4, "disagree": 0}, "on_each_pair's_order": {"agree": 6, "disagree": 0}}, "RPBE against r²SCAN+rVV10": {"on_each_member's_sign": {"agree": 4, "disagree": 0}, "on_each_pair's_order": {"agree": 6, "disagree": 0}, "mean_difference": -3.11, "mean_absolute_difference_as_percent_of_the_mean_size": 46.1, "mean_absolute_difference_in_changes_between_members_as_percent_of_their_mean_size": 20.6}, "rev-vdW-DF2 against r²SCAN+rVV10": {"on_each_member's_sign": {"agree": 4, "disagree": 0}, "on_each_pair's_order": {"agree": 6, "disagree": 0}, "mean_difference": -0.575, "mean_absolute_difference_as_percent_of_the_mean_size": 8.5, "mean_absolute_difference_in_changes_between_members_as_percent_of_their_mean_size": 10.3}}}]}